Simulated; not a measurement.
{"formula": "In7GaP8", "space_group": "F-43m", "property": "point defect", "of": {"defect": "Ga on In's site", "site": ["In", "4a", 0, 0, 0]}, "method": {"name": "DD-RSH-CAM supercell at one k-point, with the atoms held where r²SCAN+rVV10 left them after a search in PBEsol, and corrected for its size", "program": "VASP 6.6.1, with our DFT code for the band gap and the permittivities, and pydefect 0.10.1 for the correction", "known_error": "This sort of defect wasn't checked systematically, but donors' levels deeper than 0.1 eV were 0.4 eV from measured ones on average, and anion vacancies' 0.2 eV."}, "notes": ["An electron that might trap itself beside it wasn't sought. Only the nearest neighbours are listed, so longer bonds may be left out."], "caution": "The crystal's structure or ground state is in some doubt; see the notes after the results.", "values": {"host_band_gap_eV": 1.46, "stable_charges": [0], "transition_levels": []}, "structure": {"cell": {"a": 11.661}, "sites": [["In", "4a", 0, 0, 0], ["In", "24g", 0.0004, 0.25, 0.25], ["Ga", "4b", 0.5, 0.5, 0.5], ["P", "16e", 0.3804, 0.3804, 0.3804], ["P", "16e", 0.875, 0.875, 0.875]], "relaxed_in": "r²SCAN+rVV10", "starting_structure": "an ordered model of a disordered alloy, made by putting other elements into a structure from the Materials Project or the Crystallography Open Database and relaxing it with the learned potential PET-OMat"}, "ground_state": {"method": "r²SCAN+rVV10", "program": "our DFT code", "energy_above_hull_meV_per_atom": 14, "magnetic_order": "none"}, "notes_on_the_results": {"notes": ["Charges from +2 to −2 were calculated, in a supercell of 64 atoms whose images lie 11.7 Å apart. There, at one mean-value k-point, away from Γ, VASP relaxed 16 defect structures with PBEsol, and then, with r²SCAN+rVV10, the best at each charge that the defect held. A relaxation stops, often at its first step in the second functional, once it is predicted to gain under 4 meV more in the first or 8 meV in the second, and that gain is counted. One that runs out of steps may have up to 50 meV left. The size correction (after Kumagai and Oba) uses a static permittivity of 12.5. Of two sites it is on the one that is lowest at a charge of 0, by 0.13 eV in PBEsol. Its other charges were started only there, and on another site its levels may differ.", "VASP then ran DD-RSH-CAM on one of the defect's structures and on the perfect cell, with the atoms held. Those are the states that were stable in r²SCAN or might become so, and the hybrid hasn't tested any other charge. The valence-band top is the perfect cell's highest level, moved by r²SCAN's step from its k-point to the true top, and the gap of 1.5 eV is DD-RSH-CAM's by our DFT code. DD-RSH-CAM's share of exact exchange falls from 100% at short range to 10% at long range, which is the inverse of the crystal's electronic permittivity, and is half way between at 0.4 Å.", "The defect is neutral at every Fermi level, with no level found in the gap. No positive state was found to be stable in the gap. No negative state was found to be stable in the gap.", "Counting from the valence-band top, the study from r²SCAN+rVV10's energies, in HSE06's gap of 1.4 eV, has no level in the gap.", "At a charge of 0, it has 4 P at 2.37 Å, where In had 4 P at 2.52 Å.", "The remaining notes are on the crystal's structure and ground state.", "At its size, the gap in r²SCAN+rVV10 is typically 20 to 40% too narrow, by our tests, and can be under half the real one."]}, "run_times": {"this_property": ["Our DFT code, r²SCAN DFPT permittivity and Born charges with their ground state (16 atoms, 4×4×4 k-mesh, 6×6×6 k-mesh for the density and further k-points of its own for the field's response): 37 s on 16 vCPUs (AMD EPYC).", "Our DFT code, RPA@r²SCAN dielectric matrix at one q-point with its ground state (16 atoms, 1 k-point, 1,654 empty bands, 150 eV screening cutoff): 19 s on 16 vCPUs (AMD EPYC).", "Our DFT code, DD-RSH-CAM single point (16 atoms, 4×4×4 k-mesh): 44 s on 16 vCPUs (AMD EPYC).", "Our DFT code, r²SCAN single point, 2 runs (16 atoms): 5 s (3×3×3 k-mesh) and 8 s (5×5×5 k-mesh) on 4 vCPUs (AMD EPYC).", "Our DFT code, r²SCAN single point with band energies, 3 runs (16 atoms): from 6 s (3×3×3 k-mesh, bands at 2 k-points) to 12 s (3×3×3 k-mesh, bands at 22 k-points) on 4 vCPUs (AMD EPYC), summing to 28 s.", "Our DFT code, HSE06 single point (16 atoms, 4×4×4 k-mesh): 46 s on 16 vCPUs (AMD EPYC).", "Our DFT code, r²SCAN DFPT Γ-point phonons, permittivity and Born charges with their ground state (16 atoms, 4×4×4 k-mesh, 6×6×6 k-mesh for the density and further k-points of its own for the field's response): 83 s on 16 vCPUs (AMD EPYC).", "pydefect, finite-size charge corrections, 14 runs: 2 to 3 s each on 4 vCPUs (AMD EPYC), summing to 31 s.", "Its runs, timed or not, include those on the perfect crystal, and the semilocal search for the defect's structures."]}}